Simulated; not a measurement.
{"formula": "C10H6CrO5", "space_group": "P-1", "property": "spin–orbit splittings at the band edges", "method": {"name": "r²SCAN with spin–orbit coupling", "program": "dft", "known_error": "In our tests on 11 semiconductors with no atom heavier than tellurium, r²SCAN's split-off energies were typically 5% under the measured ones (in Carrier and Wei, arXiv:cond-mat/0403409), while its gaps are usually too narrow, and its spin splittings have had only one test against measurement (Sakano et al., arXiv:1205.3005)."}, "notes": ["The bands, and so the gap, were made self-consistent with spin–orbit coupling, with no atom moved.", "The crystal has an inversion, which with time reversal keeps every level twofold, so no band's spins are split.", "Coordinates of k are in the reciprocal axes of the conventional cell.", "The remaining notes are on the crystal's structure and ground state.", "In a crystal of molecules, the gap in r²SCAN+rVV10 was typically 35 to 45% narrower than by G₀W₀ in our tests."], "values": {"r²SCAN_gap_without_the_coupling_eV": 2.53, "r²SCAN_gap_with_the_coupling_eV": 2.52, "valence_top_at": "near k = (0.12, 0, 0.21)", "conduction_bottom_at": "near k = (−0.33, 0.33, 0.33)", "valence_spin_splitting_meV": 0, "valence_spin_splitting_coefficient_α_eV_Å": 0, "conduction_spin_splitting_meV": 0, "conduction_spin_splitting_coefficient_α_eV_Å": 0}, "structure": {"cell": {"a": 6.769, "b": 7.047, "c": 10.947, "alpha": 88.81, "beta": 82.64, "gamma": 64.46}, "sites": [["Cr", "2i", 0.1973, 0.1296, 0.2135], ["H", "2i", 0.0814, 0.4103, 0.7881], ["H", "2i", 0.1566, 0.1274, 0.487], ["H", "2i", 0.3034, 0.4801, 0.1101], ["H", "2i", 0.3851, 0.811, 0.8068], ["H", "2i", 0.4827, 0.62, 0.4223], ["H", "2i", 0.4564, 0.989, 0.6185], ["C", "2i", 0.0135, 0.3728, 0.3593], ["C", "2i", 0.0334, 0.9896, 0.2663], ["C", "2i", 0.0549, 0.4709, 0.2518], ["C", "2i", 0.0731, 0.1845, 0.0708], ["C", "2i", 0.1926, 0.2066, 0.4076], ["C", "2i", 0.2139, 0.5735, 0.5814], ["C", "2i", 0.2738, 0.4084, 0.1943], ["C", "2i", 0.4084, 0.1433, 0.3489], ["C", "2i", 0.4124, 0.8828, 0.1404], ["C", "2i", 0.4489, 0.2439, 0.2413], ["O", "2i", 0.0069, 0.7779, 0.0194], ["O", "2i", 0.0782, 0.0915, 0.6973], ["O", "2i", 0.25, 0.6775, 0.4969], ["O", "2i", 0.3674, 0.4088, 0.625], ["O", "2i", 0.4558, 0.2762, 0.904]], "relaxed_in": "r²SCAN+rVV10", "starting_structure": "a measured one from the Crystallography Open Database"}, "ground_state": {"method": "r²SCAN+rVV10", "program": "dft", "energy_above_hull_meV_per_atom": 338, "magnetic_order": "none"}, "notes_on_the_results": {"notes": ["Without the coupling, neither edge is a threefold level that lies clear of the other bands, so no split-off energy is given.", "The remaining notes are on the crystal's structure and ground state.", "Its volume ends 7% smaller than in the measured structure from which it began. The calculation leaves out thermal and zero-point expansion."]}, "run_times": {"this_property": ["r²SCAN single point, 2 runs (44 atoms): 7 s (24 k-points) and 15 s (90 k-points) on 16 vCPUs (AMD EPYC).", "r²SCAN single point with band energies, 2 runs (44 atoms, 24 k-points): 14 s (bands at 47 k-points) and 19 s (bands at 87 k-points) on 16 vCPUs (AMD EPYC).", "r²SCAN+SOC single point with band energies (44 atoms, 24 k-points, with a search for the band edges over many further k-points): 32 s on 16 vCPUs (AMD EPYC).", "Together these used 23 vCPU-minutes."]}}